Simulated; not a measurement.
{"formula": "Y2Ga", "space_group": "Pnma", "property": "plasma frequency and Fermi velocity", "method": {"name": "r²SCAN", "program": "The DFT code and BoltzTraP2 26.3.1", "known_error": "In our tests on 28 metals, its plasma frequencies missed the measured ones by 13% in the median and were mostly too high, most of all in the magnets Fe and FeSn, at 1.7 and 2.6 times the measured."}, "notes": ["BoltzTraP2 interpolated the bands from 308 irreducible k-points. The sums over the Fermi surface are at 300 K, without spin–orbit coupling. The plasma frequency is Drude's, unscreened. All electrons are taken to have one mean free path λ, which isn't calculated. Correlations that make electrons heavier are left out.", "These are the figures of the magnetic order that is given, and can change much with that order.", "The remaining notes are on the crystal's structure and ground state.", "r²SCAN can give a metal moments that are too large, or that the real one lacks, and can choose the wrong order."], "caution": "The crystal's structure or ground state is in some doubt; see the notes after the results.", "structure": {"cell": {"a": 7.805, "b": 4.494, "c": 9.147}, "sites": [["Y", "4c", 0.0315, 0.25, 0.1645], ["Y", "4c", 0.1402, 0.25, 0.5712], ["Ga", "4c", 0.2527, 0.25, 0.8766]], "relaxed_in": "r²SCAN", "starting_structure": "a calculated one from the Open Quantum Materials Database"}, "values": {"plasma_frequency_eV": 2.0, "rms_fermi_velocity_1e5_m_per_s": 2.45, "resistivity_times_mean_free_path_1e-16_ohm_m2": 33.0, "lowest_plasma_frequency_eV": 1.76, "highest_plasma_frequency_eV": 2.27, "resistivity_times_mean_free_path_along_best_axis_1e-16_ohm_m2": 24.8, "resistivity_times_mean_free_path_along_worst_axis_1e-16_ohm_m2": 42.2, "spin_polarisation_of_current_percent": 65}, "ground_state": {"method": "r²SCAN", "program": "dft", "energy_above_hull_meV_per_atom": 31, "magnetic_order": "ferromagnetic"}, "notes_on_the_results": {"notes": ["The plasma frequency is 2.27 eV along b, 1.93 along c and 1.76 along a, with a root mean square of 2.00.", "The resistivity times λ is 24.8 × 10⁻¹⁶ Ω m² along b, 37.0 along c and 42.2 along a, with a harmonic mean of 33.0.", "The mean plasma frequency is 1.81 eV for the majority spin and 0.84 eV for the minority spin, which add in squares. In these sums the two spins have 0.64 and 0.04 states per eV and atom, with root-mean-square velocities of 2.29 and 4.38 × 10⁵ m/s. With one relaxation time, the current's spin polarisation is 65%, in favour of the majority spin.", "The remaining notes are on the crystal's structure and ground state.", "The crystal's relaxation moved far from the starting structure."]}, "run_times": {"this_property": ["r²SCAN single point with band energies, 5 runs (12 atoms, 280 k-points, spin-polarised): from 30 s (bands at 54 k-points) to 66 s (bands at 320 k-points) on 16 vCPUs (Intel Xeon), summing to 4.5 min.", "BoltzTraP2, band interpolation and Boltzmann transport, 3 runs (12 atoms): from 2 s (15 bands, 54 irreducible k-points) to 4 s (16 bands, 308 irreducible k-points) on 4 vCPUs (Intel Xeon), summing to 9 s.", "Together these used 72 vCPU-minutes."]}}